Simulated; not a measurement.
{"formula": "SnSO4", "space_group": "Pnma", "property": "effective masses", "method": {"name": "r²SCAN+rVV10 without spin–orbit coupling or phonons, as the bare bands' conductivity masses, averaged over each edge's carriers at 300 K", "program": "The DFT code and BoltzTraP2 26.3.1", "known_error": "In our tests against HSE06 with spin–orbit coupling, r²SCAN's mean masses were 8% off for the electrons of 12 semiconductors and 13% off for the holes of nine, which were mostly too light."}, "notes": ["The layers lie in the bc plane.", "A carrier's mass is the harmonic mean over directions.", "The distance to the next band is the least at one k-point, among the states within 0.1 eV of the edge.", "Spin–orbit coupling on its heavy atoms can change the masses markedly.", "Coordinates of k are in the reciprocal axes of the conventional cell.", "The remaining notes are on the crystal's structure and ground state.", "The gap in r²SCAN+rVV10 is typically 20 to 30% too narrow, by our tests."], "values": {"electron_mass_mₑ": 0.89, "electron_masses_by_direction_mₑ": {"along a": 0.66, "along b": 1.1, "along c": 1.1}, "electron_mass_within_layers_mₑ": 1.1, "electron_density_of_states_mass_mₑ": 1.5, "effective_density_of_conduction_states_at_300_K_per_cm3": 4.7e+19, "conduction_bottom_at": "zone-boundary point k = (0, 0.5, 0.5)", "distance_to_the_next_conduction_band_eV": 0.0, "hole_mass_mₑ": 1.7, "hole_masses_by_direction_mₑ": {"along a": 0.96, "along c": 1.9, "along b": 4.0}, "hole_mass_within_layers_mₑ": 2.6, "hole_density_of_states_mass_mₑ": 3.1, "effective_density_of_valence_states_at_300_K_per_cm3": 1.4e+20, "valence_top_at": "near k = (0, 0.31, 0)", "distance_to_the_next_valence_band_eV": 0.0}, "structure": {"cell": {"a": 8.75, "b": 5.339, "c": 7.093}, "sites": [["Sn", "4c", 0.2153, 0.25, 0.2167], ["S", "4c", 0.0775, 0.25, 0.6767], ["O", "4c", 0.2014, 0.25, 0.5317], ["O", "4c", 0.4244, 0.25, 0.9036], ["O", "8d", 0.1002, 0.0229, 0.7963]], "relaxed_in": "r²SCAN+rVV10", "starting_structure": "a calculated one from the Materials Project"}, "ground_state": {"method": "r²SCAN+rVV10", "program": "dft", "energy_above_hull_meV_per_atom": 54, "magnetic_order": "none"}, "notes_on_the_results": {"notes": ["Two bands meet at the conduction bottom.", "The remaining notes are on the crystal's structure and ground state.", "The crystal's relaxation began in space group P2_1/c with 24 atoms in the primitive cell, and ended within 0.03 Å of the higher symmetry of space group Pnma."]}, "run_times": {"this_property": ["r²SCAN+rVV10 single point with band energies, 6 runs (24 atoms, 36 k-points): from 11 s (bands at 53 k-points) to 22 s (bands at 255 k-points) on 16 vCPUs (AMD EPYC), summing to 1.8 min.", "r²SCAN+rVV10 single point with band energies (24 atoms, 36 k-points, bands at 1 k-point): 12 s on 4 vCPUs (AMD EPYC).", "BoltzTraP2, band interpolation and Boltzmann transport (24 atoms, 6 bands, 658 irreducible k-points): 21 s on 4 vCPUs (Intel Xeon).", "Together these used 30 vCPU-minutes."]}}